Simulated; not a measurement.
{"formula": "MgCd3O4", "space_group": "P-43m", "property": "spin–orbit splittings at the band edges", "method": {"name": "r²SCAN with spin–orbit coupling", "program": "dft", "known_error": "In our tests on 11 semiconductors with no atom heavier than tellurium, r²SCAN's split-off energies were typically 5% under the measured ones (in Carrier and Wei, arXiv:cond-mat/0403409), while its gaps are usually too narrow, and its spin splittings have had only one test against measurement (Sakano et al., arXiv:1205.3005)."}, "notes": ["The bands, and so the gap, were made self-consistent with spin–orbit coupling, with no atom moved.", "Coordinates of k are in the reciprocal axes of the conventional cell.", "The remaining notes are on the crystal's structure and ground state.", "The gap of an oxide of Zn, Cd, In or tetravalent Sn in r²SCAN is often half the real one."], "caution": "Some of these results are doubtful; see the notes after them.", "values": {"r²SCAN_gap_without_the_coupling_eV": 0.86, "r²SCAN_gap_with_the_coupling_eV": 0.85, "valence_top_at": "near k = (0.5, 0.48, 0)", "conduction_bottom_at": "Γ", "valence_spin_splitting_meV": 6, "valence_spin_splitting_coefficient_α_eV_Å": 0.11, "conduction_spin_splitting_meV": 0, "conduction_spin_splitting_coefficient_α_eV_Å": "under 0.05"}, "structure": {"cell": {"a": 4.938}, "sites": [["Mg", "1a", 0, 0, 0], ["Cd", "3c", 0, 0.5, 0.5], ["O", "4e", 0.2315, 0.2315, 0.2315]], "relaxed_in": "r²SCAN", "starting_structure": "a calculated one from the Alexandria database"}, "ground_state": {"method": "r²SCAN", "program": "dft", "energy_above_hull_meV_per_atom": 110, "magnetic_order": "none"}, "notes_on_the_results": {"notes": ["r²SCAN's gap with the coupling, 0.85 eV, is well under HSE06's with spin–orbit coupling, 1.82, which can make the spin splittings many times too large.", "Without the coupling, neither edge is a threefold level that lies clear of the other bands, so no split-off energy is given.", "Spins at the valence edge: the band's two branches lie 5.7 meV apart. The edge lies 0.026 Å⁻¹ from M, where time reversal makes them meet, and 1.5 meV higher than the band there. Near M they part by 2αk, with a linear coefficient α of 0.11 eV Å across [0 0 1] and next to nothing along it. The spins turn the opposite way to k as k goes round the point, in Dresselhaus's pattern. Their component along any one axis makes up at most 50% of their squared length, with each direction of k weighted by its splitting squared. By the same measure, Rashba's pattern makes up 0%. The points that are equivalent to it, or nearly, have other axes, and over them all the share is 33%.", "Spins at the conduction edge: the band's two branches lie within 1 meV of each other. Near Γ they have no splitting that is linear in k, or one with a coefficient under 0.05 eV Å.", "The remaining notes are on the crystal's structure and ground state.", "Another structure of this formula, one built by analogy with a form of CaCd₃O₄, in space group Cmmm, lies 49 meV per atom below the crystal."]}, "run_times": {"this_property": ["r²SCAN+SOC single point with band energies (8 atoms, 128 k-points, with a search for the band edges over many further k-points): 11 s on 16 vCPUs (AMD EPYC)."]}}